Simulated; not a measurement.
{"formula": "CaCu2O4", "space_group": "I4_1/a", "property": "point defect", "of": {"defect": "interstitial Cu"}, "method": {"name": "HSE06 supercell at one k-point, with the atoms held where r²SCAN left them after a search in PBEsol, and corrected for its size", "program": "VASP 6.6.1, with our DFT code for the band gap and the permittivities, and pydefect 0.10.1 for the correction", "known_error": "This sort of defect wasn't checked systematically, but donors' levels deeper than 0.1 eV were 0.3 eV from measured ones on average, and anion vacancies' 0.5 eV."}, "notes": ["Charges from +3 to −1 were calculated, in a supercell of 84 atoms whose images lie 10.2 Å apart. There, at one mean-value k-point, away from Γ, VASP relaxed 19 defect structures with PBEsol, and then, with r²SCAN, the best at each charge that the defect held. A relaxation stops, often at its first step in the second functional, once it is predicted to gain under 4 meV more in the first or 8 meV in the second, and that gain is counted. One that runs out of steps may have up to 50 meV left. The size correction (after Kumagai and Oba) uses a static permittivity of 10.1 to 14.5 by axis.", "VASP then ran HSE06 on four of the defect's structures and on the perfect cell, with the atoms held. Those are the states that were stable in r²SCAN or might become so, with any other spin that lay lowest in PBEsol but that neither of the two could hold, and the hybrid hasn't tested any other charge. The valence-band top is the perfect cell's highest level, moved by r²SCAN's step from its k-point to the true top, and the gap of 2.3 eV is HSE06's by our DFT code.", "Where Cu has a partly filled d or f shell, its levels are less sure, since its structures and spins come from semilocal functionals, and a hybrid too can misplace such a shell.", "Each charge's spin was chosen at a k-point that splits degenerate levels, and in PBEsol unless another came close there, so a higher one may be the true one. Only its likeliest places were calculated, so a lower one may have been missed. Only the nearest neighbours are listed, so longer bonds may be left out.", "The remaining notes are on the crystal's structure and ground state.", "In our tests on oxides and fluorides of Cu or Ag that is beyond divalent, the gap in r²SCAN was typically 45 to 65% narrower than HSE06's, which may itself be too wide."], "caution": "Some of these results are doubtful; see the notes after them.", "values": {"host_band_gap_eV": 2.27, "stable_charges": null, "transition_levels": [{"charges": "+2/0", "above_valence_band_eV": null, "below_conduction_band_eV": null}]}, "structure": {"origin_choice": 2, "cell": {"a": 5.706, "c": 9.391}, "sites": [["Ca", "4a", 0, 0.25, 0.125], ["Cu", "8d", 0, 0, 0.5], ["O", "16f", 0.1423, 0.0246, 0.3257]], "relaxed_in": "r²SCAN", "starting_structure": "a calculated one from the Materials Project"}, "ground_state": {"method": "r²SCAN", "program": "our DFT code", "energy_above_hull_meV_per_atom": 0, "magnetic_order": "none"}, "notes_on_the_results": {"notes": ["At a charge of +1 it was run only without spin, between two states that have spin. So a lower state there may have been missed, and the level that skips it isn't settled.", "A carrier is widely spread in the hybrid. In so small a cell its exchange with itself and the size correction then make its level too deep, so that isn't settled.", "As the Fermi level rises through the gap, the defect's charge seems to go from +2 to 0. (+2/0) isn't settled, and came out 1.54 eV above the valence-band top and 0.73 eV below the conduction-band bottom. It takes more than one electron at once, but there the charge +1 lies 0.04 eV higher, so near that a negative U isn't shown. No negative state was found to be stable in the gap.", "Counting from the valence-band top, the study from r²SCAN's energies, in the same gap, has (+3/+2) at 0.03 eV; (+2/+1) at 1.32 eV; (+1/0) at 2.11 eV.", "At a charge of +2, with one unpaired electron and 61% of the atoms' spin on one Cu, it has 5 O at 1.85 to 2.21 Å. At a charge of 0, with one unpaired electron and 59% of the atoms' spin on three Cu, it has 4 O at 1.85 to 2.00 Å.", "At a charge of 0, HSE06 leaves a force of 1.3 eV/Å, net of any in the perfect cell, on an atom, so that state might gain up to some tenths of an eV by relaxing. At a charge of 0 a carrier has a wide orbital, which in so small a cell gains up to 0.14 eV too much by exchange with itself, so it may be bound that much less.", "The remaining notes are on the crystal's structure and ground state.", "Learned potentials relaxed some other structures of this formula and put them higher, and DFT didn't calculate them, so one may still be lower."]}, "run_times": {"this_property": ["Our DFT code, r²SCAN single point (14 atoms, 4×4×4 k-mesh): 4 s on 4 vCPUs (AMD EPYC 9R45).", "Our DFT code, HSE06 single point with band energies (14 atoms, 5×5×5 k-mesh, bands at 2 k-points): 71 s on 16 vCPUs (AMD EPYC).", "Our DFT code, r²SCAN single point with band energies (14 atoms, 5×5×5 k-mesh, bands at 4 k-points): 27 s on 4 vCPUs (AMD EPYC 7571).", "Our DFT code, r²SCAN DFPT Γ-point phonons, permittivity and Born charges with their ground state (14 atoms, 144 k-points, further k-points of its own for the field's response): 92 s on 16 vCPUs (AMD EPYC).", "pydefect, finite-size charge corrections, 23 runs: 2 to 4 s each on 4 vCPUs (AMD EPYC), summing to 56 s.", "Its runs, timed or not, include those on the perfect crystal, and the semilocal search for the defect's structures."]}}